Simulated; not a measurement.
{"film": "amorphous InGaZnO₄", "defect": "an oxygen vacancy", "method": "Plane-wave PAW DFT in VASP 6.6.1, with the potentials In_d, Ga_d_GW, Zn, O and H, at 450 eV, in a periodic amorphous cell of about 72 metal atoms, made self-consistent at the one k-point (¼, ¼, ¼). Each run begins with a rough one in PBEsol, which in a charged cell gives a BRMIX warning, as it starts from neutral atoms. Every run is a single point at a structure that r²SCAN relaxed in our DFT code, in a cell that a learned potential had quenched. A defect's structure is a minimum from a search about one site. It needn't be the lowest there, nor its charge the stable one. The cell has one defect for about 100 O, and a uniform background cancels any charge. Its O are matched to the perfect film's by the least movement, which also names any vacant site, and a distance from the defect is from the nearest of that site and its H. r²SCAN and LAK are meta-GGAs, and HSE06 is a screened hybrid. A quadrupole coupling, as NMR sees it, is C_Q = eQV_zz/h, where V_zz is the largest principal value in size of the electric field gradient at the nucleus, with the atoms at rest and no spin. η is that tensor's asymmetry, from 0 to 1, and near 1 the sign of C_Q means little. Q is 2.85783 for ²H, −25.58 for ¹⁷O, 772 for ¹¹⁵In, 107 for ⁷¹Ga and 122 for ⁶⁷Zn, in mb (Pyykkö, Mol. Phys. 116, 1328, 2018), the last good to 8%. The cores are frozen, so their polarisation is left out. The atoms described are any H, any hydroxyl's O, the nearest metal to any H on metal and, where electrons are trapped, the nearby metal or pair of metals whose spheres gain most s electrons in r²SCAN. Beside an H, those must also match the metals that hold the electrons in our DFT code. If that leaves no O or no metal, the most changed one is added, which is that within 4 Å whose 1s level the defect moves most, up or down. In, Ga and Zn count as bonded to O within 2.65, 2.35 and 2.5 Å, and to H within 2.45, 2.2 and 2.25, and H to O within 1.3.", "film's_making": "The film is modelled by 8 cubic, periodic and stoichiometric cells of 168 atoms, with no surface and no hydrogen of their own. A learned potential cooled each from a melt, at 10 K/ps from 1,900 to 700 K, at no pressure. r²SCAN relaxed the cells to zero pressure, though a cube keeps a shear stress of about 1 GPa, and aged them: it put a vacancy (neutral, and +2) or a proton at each O, or a hydride beside each metal atom, relaxed, undid that and relaxed again, and kept any form that was over 0.04 eV lower with no O–O or metal–metal bond. A wider search can still find lower ones. A sputtered or ALD film isn't made so, and its structure may differ.", "known_errors": "Against PySCF's r²SCAN with all electrons in 11 small molecules, the gradients at In, Ga and Zn were on average 10 to 12% too small with the usual potentials, and 2 to 4% with semicore ones, which free the next s and p shells. With either they were about 4% too small at O, and 3% too large at H. In four cells of amorphous InGaZnO₄, semicore potentials raised In's by 10%, Ga's by 9% and Zn's by 4%. No value here is corrected for that. In five defects' cells with the usual potentials, a cutoff of 600 eV or four k-points moved an element's in r²SCAN by under 1% on average. No larger cell was tried, and no second code has repeated a film.", "lab_check": "Against seven measured couplings of Zn, Ga and O in crystalline oxides and hydroxides, r²SCAN's median miss was 20%, which misses our bar of 15%, LAK's 20% and HSE06's 18%. r²SCAN's were 20 to 26% too small at three Ga, 43% at the one Zn, and up to 17% too large at three O. With semicore potentials, which we tried afterwards, its median miss was 18%. We found none at In or H, or in a film.", "series": "Quadrupole couplings: oxygen vacancies in amorphous InGaZnO₄", "cell": {"name": "cell 7, site 105", "atoms_with_no_defect": "In24 Ga24 Zn24 O96", "side_Å": 12.85, "film's_density_g/cm³": 5.84}, "charge": "+2", "metals_about_the_vacant_site_in_the_perfect_film": "InGaZn2", "atoms_within_4_Å_of_the_defect_or_described_below,_by_their_numbers_in_this_cell,_xyz_in_Å": "the vacant site: 0.00 0.00 0.00; O 149: 1.39 0.48 0.59; Ga 28: 1.57 -0.41 -1.13; Zn 48: 0.11 2.08 0.34; Zn 65: -2.12 -0.52 0.23; O 109: -1.65 1.33 0.78; O 85: 1.07 -2.17 0.10; In 20: 0.92 -1.05 1.98; O 127: -1.62 -2.24 -0.66; O 84: 1.61 1.29 -2.09; O 94: 0.83 -1.50 -2.52; O 124: -0.41 2.98 -1.22; O 78: -0.37 0.01 3.26; Ga 40: -0.65 -2.56 -2.29; O 91: -2.75 -0.86 2.08; Ga 24: -0.14 2.11 -2.87; O 90: -1.61 0.93 -3.06; Zn 70: -0.56 -3.49 0.60; O 120: 1.17 3.10 1.71; Zn 60: -2.23 0.93 2.84; O 101: 3.28 -1.12 -1.40; O 129: -0.11 -2.88 2.44; O 151: -3.59 -0.28 -1.18; In 5: 2.87 1.76 1.77; Ga 36: -3.05 2.50 0.35", "about_this_form": ["The perfect film here is a lower form of the cell, to which the search for this defect led."], "nuclei": [{"nucleus": "¹⁷O of atom 149", "is": "the most changed O within 4 Å", "neighbours_(and_how_many_O_each_metal_has)": "Ga at 1.95 Å (5 O), Zn at 2.06 Å (4 O), In at 2.12 Å (5 O), In at 2.29 Å (5 O)", "from_the_defect_Å": 1.58, "in_the_perfect_film": "Ga at 2.07 Å (5 O), In at 2.09 Å (5 O), In at 2.13 Å (6 O), Zn at 2.27 Å (5 O)", "moved_from_there_Å": 1.21, "in_the_perfect_film_in_r²SCAN": {"C_Q_MHz": 3.6, "η": 0.54}, "C_Q_MHz": {"r²SCAN": -2.91, "LAK": -2.84, "HSE06": -3.01}, "η": {"r²SCAN": 0.61, "LAK": 0.56, "HSE06": 0.65}}, {"nucleus": "⁶⁷Zn of atom 65", "is": "the most changed metal within 4 Å", "neighbours": "O at 1.98, 1.99, 1.99 and 2.05 Å; nearest metal Zn at 3.00 Å", "from_the_defect_Å": 2.2, "in_the_perfect_film": "O at 1.98, 2.05, 2.12, 2.13 and 2.22 Å; nearest metal Zn at 3.05 Å", "moved_from_there_Å": 0.21, "in_the_perfect_film_in_r²SCAN": {"C_Q_MHz": 14.4, "η": 0.67}, "C_Q_MHz": {"r²SCAN": 22.3, "LAK": 22.7, "HSE06": 22.6}, "η": {"r²SCAN": 0.66, "LAK": 0.66, "HSE06": 0.71}}], "other_atoms_within_4_Å": {"columns": "the atom (and its neighbours), its distance from the defect in Å, C_Q in MHz in the perfect film in r²SCAN, the same here in r²SCAN, LAK and HSE06, and η here in r²SCAN", "rows": ["Ga 28 (5 O) 1.98 -14.7 -11.3 -11.4 -11.7 0.88", "Zn 48 (4 O) 2.11 14.1 23.8 24.2 24.2 0.65", "O 109 (GaZn3) 2.26 -2.50 -3.18 -3.16 -3.22 0.86", "O 85 (In2GaZn, was In2Zn) 2.42 3.45 2.81 2.76 2.83 0.48", "In 20 (5 O, was 6 O) 2.42 -154 249 246 261 0.29", "O 127 (InGaZn2) 2.84 2.82 -2.96 -2.86 -3.00 0.67", "O 84 (Ga3Zn) 2.93 3.18 3.42 3.37 3.48 0.67", "O 94 (InGa2) 3.05 3.70 4.85 4.64 4.99 0.62", "O 124 (InGaZn) 3.25 4.12 3.98 3.75 4.12 0.37", "O 78 (InGaZn, was InGaZn2) 3.28 -3.49 4.20 3.95 4.41 0.88", "Ga 40 (4 O) 3.50 -13.0 12.9 12.9 13.2 0.94", "O 91 (GaZn3) 3.55 -2.66 -2.54 -2.43 -2.64 0.62", "Ga 24 (5 O) 3.56 -22.6 -17.3 -17.3 -18.1 0.81", "O 90 (InGa2) 3.58 5.26 5.07 4.64 5.35 0.39", "Zn 70 (4 O) 3.58 -29.9 33.5 34.1 33.8 0.50", "O 120 (In2Zn2) 3.73 -1.94 -2.12 -1.99 -2.30 0.48", "Zn 60 (5 O) 3.73 24.3 -21.3 -21.9 -22.0 0.64", "O 101 (In2GaZn) 3.74 1.74 2.35 2.22 2.41 0.69", "O 129 (InGaZn2) 3.78 -2.51 -2.31 -2.24 -2.34 0.91", "O 151 (In2GaZn) 3.79 -2.60 -2.73 -2.68 -2.77 0.47", "In 5 (5 O) 3.80 283 -152 -150 -163 0.69", "Ga 36 (4 O) 3.96 -15.0 -13.3 -13.2 -13.9 0.60"]}, "run_times": ["r²SCAN ground state, with core levels and field gradients, in VASP, 2 runs (167 to 168 atoms): 767 to 941 s each on 16 vCPUs (AMD EPYC, Intel Xeon).", "LAK ground state, with core levels and field gradients, in VASP (167 atoms): 783 s on 16 vCPUs (AMD EPYC).", "HSE06 ground state, with core levels and field gradients, in VASP (167 atoms): 2,565 s on 16 vCPUs (AMD EPYC)."]}